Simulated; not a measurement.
{"formula": "K2NdTbSe4", "space_group": "P2/m", "property": "relaxed structure and formation energy", "method": {"name": "r²SCAN+rVV10", "program": "our DFT code"}, "notes": ["A learned potential took the relaxation's first steps, and DFT finished it. No distortion of lower symmetry was looked for, except any that an order of spins or orbitals brings, so the crystal may be unstable against one.", "The hull is built from a list of measured and predicted phases of these elements, in the same method. Most of those were relaxed by a learned potential and then loosely by DFT, which in a few left the potential's cell as it was.", "A label such as K1 counts that element's sites, in the structure's order.", "The formation energy is relative to bcc K, double hcp Nd, hcp Tb (taken without spin, though weak 5d moments would lower that metal by about 20 meV per atom in r²SCAN with 4f frozen) and trigonal Se.", "Our list of phases has no other structure of this formula, so none was compared.", "Nd and Tb are calculated as trivalent, with their 4f electrons held in the core, so those moments and levels are left out. Their PAW files are pslibrary's, regenerated with an added f projector that was set by agreement with VASP.", "Holding 4f in the core leaves false steps in formation energy from one lanthanide to the next. The energy above the hull mostly cancels these steps. A frozen 4f shell overstates the lanthanides' contraction. In our r²SCAN tests against measured cells, insulators' volumes were typically 2% too large with Pr or Nd and 1 to 2% too small with Dy to Tm, against 0.5% too large with Y, La or Lu.", "The gap in r²SCAN+rVV10 is usually too narrow, but the 4f levels that are left out, above all Pr's and Tb's, can really lie inside a wide gap, and make the real one narrower still."], "values": {"formation_energy_eV_per_atom": -2.044, "energy_above_hull_meV_per_atom": 3, "band_gap_eV": 2.16, "gap_is_direct": true, "least_direct_gap_eV": 2.16, "density_g_per_cm3": 4.89, "volume_Å3_per_atom": 29.57, "magnetic_order_without_4f_moments": "none", "dimensions_of_bonding": 3, "is_polar": false, "nearest_neighbours_Å": {"Tb–Se": 2.89, "Nd–Se": 2.96, "K–Se": 3.26}, "neighbours": {"K1": "6 Se at 3.31 Å [KSe₆ octahedron, angles 80 to 100°]", "K2": "6 Se at 3.26 Å [KSe₆ octahedron, angles 80 to 100°]", "Nd": "6 Se at 2.96 Å [NdSe₆ octahedron, angles 86 to 94°]", "Tb": "6 Se (2 at 2.89 and 4 at 2.90 Å) [TbSe₆ octahedron, angles 86 to 94°]", "Se1": "1 Tb at 2.89 Å, 2 Nd at 2.96 Å and 3 K (2 at 3.26 and 1 at 3.31 Å)", "Se2": "2 Tb at 2.90 Å, 1 Nd at 2.96 Å and 3 K (1 at 3.26 and 2 at 3.31 Å)"}, "lowest_mixture_of_other_formulas": [{"formula": "KNdSe2", "space_group": "R-3m", "share_of_atoms": 0.5, "formation_energy_eV_per_atom": -2.036, "structure_is_by_analogy": true}, {"formula": "KTbSe2", "space_group": "R-3m", "share_of_atoms": 0.5, "formation_energy_eV_per_atom": -2.06, "structure_is_by_analogy": true}], "energy_above_that_mixture_meV_per_atom": 3}, "structure": {"cell": {"a": 7.362, "b": 4.248, "c": 7.953, "beta": 107.97}, "sites": [["K", "1a", 0, 0, 0], ["K", "1e", 0.5, 0.5, 0], ["Nd", "1f", 0, 0.5, 0.5], ["Tb", "1g", 0.5, 0, 0.5], ["Se", "2m", 0.2444, 0, 0.713], ["Se", "2n", 0.2697, 0.5, 0.2902]], "relaxed_in": "r²SCAN+rVV10", "before_relaxation": {"source": "a calculated one from the Alexandria database", "space_group": "P2/m", "cell": {"a": 7.434, "b": 4.292, "c": 8.085, "beta": 107.83}, "sites": [["K", "1a", 0, 0, 0], ["K", "1e", 0.5, 0.5, 0], ["Nd", "1f", 0, 0.5, 0.5], ["Tb", "1g", 0.5, 0, 0.5], ["Se", "2m", 0.2428, 0, 0.7097], ["Se", "2n", 0.2706, 0.5, 0.2932]]}}, "notes_on_the_results": {"notes": ["Through its 6 Se, Nd shares edges with 2 Nd and 4 Tb. Through its 6 Se, Tb shares edges with 4 Nd and 2 Tb. That count leaves out K.", "No moments survive from a start with parallel spins.", "The band gap is direct, at Γ. The conduction bands are as low at the zone-boundary point k = (0.5, 0.5, −0.5), to within 0.01 eV. Here k is in the reciprocal axes of the conventional cell."], "on_the_method": {"known_error": "On compounds with a large volume per atom in our tests, it missed measured formation enthalpies by 0.06 eV per atom and volumes by 1.7% on average. Its competing phases and elements may have used any of our builds. Put on one zero, their energies agreed within 0.13 meV per atom in nine of ten, but about one magnetic run in fifty ended in another state."}}, "run_times": {"relaxation_and_ground_state": ["The learned potential PET-OMat, first guess at the structure, which DFT may not use (8 atoms): 11 s on 4 vCPUs (AMD EPYC).", "Our DFT code, r²SCAN+rVV10 single point, 2 runs (8 atoms): 29 s (36 k-points, spin-polarised) and 34 s (168 k-points) on 4 vCPUs (Intel Xeon).", "Our DFT code, r²SCAN+rVV10 relaxation (8 atoms, 36 k-points, 5 steps): 28 s on 4 vCPUs (Intel Xeon).", "Our DFT code, r²SCAN+rVV10 single point with band energies (8 atoms, 36 k-points, bands at 108 k-points): 9 s on 16 vCPUs (Intel Xeon).", "Our DFT code, r²SCAN+rVV10 single point with band energies (8 atoms, 36 k-points, bands at 20 k-points): 14 s on 4 vCPUs (Intel Xeon).", "Together these used 10 vCPU-minutes."]}}